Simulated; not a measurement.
{"formula": "LaYMo2O8", "space_group": "I-4", "property": "orbital make-up of the electronic states", "method": {"name": "r²SCAN+U (U = 2.7 eV on Mo), with Löwdin's projections of the states", "program": "our DFT code", "known_error": "In our tests on eleven compounds of Cr to Ni, VASP's U, which acts on other orbitals than our DFT code's, gave the d states 1 to 9 points more of the valence edge, in one made the lowest empty state another band's, and moved the d states' centre up by up to 0.4 eV and the anion's p down by up to 0.6 in the five where those were compared, while another choice of orbitals often changes a share by 10 to 60% of itself."}, "notes": ["Our DFT code projects the states on free atoms' orbitals, made orthogonal by Löwdin's method, and our own script averages over energy, so counts and shares are approximate.", "A shell's centre is the mean energy of the middle 80% of its filled states, over all its element's atoms, and its marks are the means around their 10% and 90% points. Its count includes its share of the bonds, so a formally empty shell has one too.", "What a shell has below the lowest energy that is counted, as in the 2s bands of N, O and F, is left out, so its count can be short.", "Energies are from the valence-band top, and states are counted down to −12 eV. A shell may have gaps between its marks, so its centre is a mean and needn't be a level. Weight in a distant band can pull a mark far out, and the centre too.", "The U lowers the filled states of the shell that it acts on and raises the empty ones, so these figures depend on its size.", "The shares of the highest filled and the lowest empty state are means over any states that are degenerate with them. Those within 0.3 eV can differ, since a flatter band nearby can outweigh that state.", "The rest of the states lies in shells that aren't named, such as most elements' outer s, or in no orbital, as between the atoms. Most metals' empty p shells aren't projected on, so their neighbours' counts and shares take in part of that weight.", "The d shells of La and Y are wide enough to take in part of the neighbours' states, so their weight in the filled states can be too high.", "The f shell of La is empty in the free atom, so its count is mixed in from other states, and its weight in the filled states depends much on the projection.", "The remaining notes are on the crystal's structure and ground state.", "The gap in r²SCAN+U may be too narrow, but a U on Mo or W can also open a gap in a crystal that is really a metal.", "r²SCAN+U can choose the wrong magnetic order, or give one to a crystal that really has none.", "A U can give moments to a compound with one d electron that really has none, as it does the metal SrVO₃, and VO₂, whose ions really pair."], "caution": "The crystal's structure or ground state is in some doubt; see the notes after the results.", "structure": {"cell": {"a": 5.304, "c": 11.351}, "sites": [["La", "2a", 0, 0, 0], ["Y", "2c", 0, 0.5, 0.25], ["Mo", "2b", 0, 0, 0.5], ["Mo", "2d", 0, 0.5, 0.75], ["O", "8g", 0.1529, 0.2577, 0.4166], ["O", "8g", 0.1742, 0.7509, 0.8281]], "relaxed_in": "r²SCAN+U (U = 2.7 eV on Mo)", "starting_structure": "a calculated one from the Alexandria database"}, "values": {"filled_shells": {"La 5d": {"electrons_per_atom": 1.1, "centre_eV": -5.13, "lower_mark_eV": -6.6, "upper_mark_eV": -2.9}, "La 4f": {"electrons_per_atom": 0.2, "centre_eV": -4.07, "lower_mark_eV": -5.8, "upper_mark_eV": -1.8}, "Y 4d": {"electrons_per_atom": 1.1, "centre_eV": -5.11, "lower_mark_eV": -6.5, "upper_mark_eV": -2.9}, "Mo 4d": {"electrons_per_atom": 3.5, "centre_eV": -5.44, "lower_mark_eV": -6.7, "upper_mark_eV": -1.2}, "O 2p": {"electrons_per_atom": 4.8, "centre_eV": -4.44, "lower_mark_eV": -6.3, "upper_mark_eV": -2.8}}, "shares_within_0.3_eV_of_the_valence_band_top_percent": {"Mo 4d": 46, "O 2p": 45, "La 5d": 3, "Y 4d": 2, "La 4f": 1, "the rest": 3}, "shares_within_0.3_eV_of_the_conduction_band_bottom_percent": {"Mo 4d": 60, "O 2p": 27, "Y 4d": 5, "La 5d": 3, "La 4f": 1, "the rest": 4}, "shares_of_the_highest_filled_state_percent": {"O 2p": 48, "Mo 4d": 45, "La 5d": 2, "La 4f": 1, "Y 4d": 1, "the rest": 3}, "shares_of_the_lowest_empty_state_percent": {"Mo 4d": 61, "O 2p": 23, "Y 4d": 7, "La 5d": 5, "La 4f": 1, "the rest": 3}}, "ground_state": {"method": "r²SCAN+U", "program": "our DFT code", "energy_above_hull_meV_per_atom": 35, "magnetic_order": "antiferromagnetic"}, "notes_on_the_results": {"notes": ["The remaining notes are on the crystal's structure and ground state.", "The electrons with a U may settle in several states, and this is the lowest that a search found in this cell."]}, "run_times": {"this_property": ["Our DFT code, r²SCAN+U single point with density of states (24 atoms, 60 k-points, 648-point k-mesh for the density of states, spin-polarised): 6.1 min on 16 vCPUs (AMD EPYC)."]}}